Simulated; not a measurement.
{"formula": "Rh3CuZn4", "space_group": "I4/mmm", "property": "orbital make-up of the electronic states", "method": {"name": "r²SCAN, with Löwdin's projections of the states", "program": "our DFT code", "known_error": "In our tests on 61 crystals, our DFT code and VASP agreed within 0.05 eV on a centre and 1 point on a share nine times in ten, but another choice of orbitals often changes a share by 10 to 60% of itself, and typically moves a centre by 0.1 eV, or by 0.3 for an early metal's d and 0.7 for a metal's p."}, "notes": ["Our DFT code projects the states on free atoms' orbitals, made orthogonal by Löwdin's method, and our own script averages over energy, so counts and shares are approximate.", "A shell's centre is the mean energy of the middle 80% of its filled states, over all its element's atoms, and its marks are the means around their 10% and 90% points. Its count includes its share of the bonds, so a formally empty shell has one too.", "In our tests against measurement (in arXiv:1505.05245 and arXiv:2007.11150), r²SCAN put the d states of Zn and Cd 1.6 to 3.2 eV too high.", "Energies are from the Fermi level, and states are counted down to −12 eV, or −17 for Zn 3d. A shell may have gaps between its marks, so its centre is a mean and needn't be a level. Weight in a distant band can pull a mark far out, and the centre too.", "Densities of states are of both spins, and are converged to about 5%, except beside narrow peaks and in dips. Those at the Fermi level are averaged over about 0.1 eV, so beside a steep edge they take in its tail."], "caution": "Some of these results are doubtful; see the notes after them.", "structure": {"cell": {"a": 4.206, "c": 11.84}, "sites": [["Rh", "2a", 0, 0, 0], ["Rh", "4e", 0, 0, 0.2516], ["Cu", "2b", 0, 0, 0.5], ["Zn", "8g", 0, 0.5, 0.1254]], "relaxed_in": "r²SCAN", "starting_structure": "a calculated one from the Alexandria database"}, "values": {"filled_shells": {"Rh 4d": {"electrons_per_atom": 8.8, "centre_eV": -2.15, "lower_mark_eV": -4.9, "upper_mark_eV": -0.7}, "Cu 3d": {"electrons_per_atom": 9.8, "centre_eV": -3.05, "lower_mark_eV": -4.2, "upper_mark_eV": -2.0}, "Zn 3d": {"electrons_per_atom": 10.0, "centre_eV": -7.08, "lower_mark_eV": -7.5, "upper_mark_eV": -6.2}}, "states_at_the_fermi_level_per_eV_per_atom": 0.25, "mean_states_per_eV_per_atom_in_ranges_from_the_fermi_level": {"−1.5 to 0 eV": 0.99, "−0.3 to 0 eV": 0.29, "0 to 0.3 eV": 0.23, "0 to 1.5 eV": 0.28}, "shares_at_the_fermi_level_percent": {"Rh 4d": 54, "Zn 3d": 3, "Cu 3d": 2, "the rest": 41}, "states_at_the_fermi_level_per_eV_per_atom_of_its_element": {"Rh 4d": 0.37, "Cu 3d": 0.035, "Zn 3d": 0.014}}, "ground_state": {"method": "r²SCAN", "program": "our DFT code", "energy_above_hull_meV_per_atom": 0, "magnetic_order": "none"}, "notes_on_the_results": {"notes": ["Within 1.5 eV of the Fermi level the density of states, per eV and atom and averaged over about 0.1 eV, is highest (1.77) at −1.15 eV. It stays above half of that from −1.53 to −0.63 eV, which reaches beyond those 1.5 eV. Within 1.5 eV of the Fermi level it is lowest (0.21) at +0.55 eV.", "The rest of the states lies in shells that aren't named, such as most elements' outer s, or in no orbital, as between the atoms. At the Fermi level it is so large that the named shells are a poor description. Most metals' empty p shells aren't projected on, so their neighbours' counts and shares take in part of that weight."]}, "run_times": {"this_property": ["Our DFT code, r²SCAN single point with density of states (8 atoms, 9×9×9 k-mesh, 17×17×17 k-mesh for the density of states): 27 s on 16 vCPUs (AMD EPYC)."]}}